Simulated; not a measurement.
{"title": "A matched pair for the selective deposition of HfO₂: HfCl₄, with CF₃C₂H₄SH as the inhibitor, on W(110) and on Si₃N₄", "precursor": "HfCl₄ [hafnium tetrachloride]", "inhibitor": "CF₃C₂H₄SH [3,3,3-trifluoropropanethiol]", "series": ["Selective deposition: HfCl₄ [hafnium tetrachloride], after each inhibitor, on two surfaces. The first is bare W(110), and the second is amorphous Si₃N₄ with 4.3 NH₂ and 4.3 NH per nm²"], "method": "Plane-wave PAW DFT, on periodic slabs. Learned potentials quenched any glass and proposed the poses and paths, and r²SCAN+rVV10 refined the lowest, so it gives the structures, bond lengths and charges. The other functionals' energies are single points on those structures, with hybrids only where the slab has a gap. A lower pose or path may exist, and only a few sorts of first reaction were searched. On a layer those were up to three sorts at what is left of the surface, and one attack on the inhibitor.", "known_errors": "Such calculations failed our test of whether they predict a measured selectivity. A kinetic rule, which we fixed beforehand, turned their energies into a call of growth on one surface, on the other, or with no selectivity. It was right for 22 of 50 published cases (44%), where always saying “no selectivity” is right for 25. Of the 25 selective cases it got 6 and had 3 backwards, and it called 9 of the other 25 selective. Where all the functionals agreed it was right for 19 of 38. On 24 further cases it got 11, as does that same guess. This tests the slabs, the energies and that rule together, and says nothing of any one energy's accuracy. The simpler comparisons of rates that are given here weren't tested themselves, and neither they nor the methods' agreement should be read as a forecast of whether or where a film grows. Each surface is one small, ideal patch, which is taken to stay as it is. A rate is that of the most reactive site that was found, however scarce, so a face with few such sites can seem as reactive as one with many. Steps, grain boundaries, dirt, later reactions, the precursor's decomposition in the gas and the growth of nuclei are left out, so a ratio of first steps' rates isn't a film's selectivity. This method's transition states missed our check against measurements: r²SCAN+rVV10 put 18 of 19, mostly of small molecules on silicon and metals, lower against the gas than experiments do, and was off by 0.38 eV on average (76% of their mean size, or 3.7 decades in a rate at 250 °C), and rev-vdW-DF2 by 0.30 eV (59%). A second check judged r²SCAN+rVV10's mean errors by pass marks that we fixed beforehand. Its measurements are mostly of small molecules, and its desorptions mostly of weakly bound ones, near 200 K. The 55 free-energy barriers to desorption from metals were 22% off, mostly too high, which passes, but is no better than guessing one value for all (rev-vdW-DF2 was 30% off, mostly too low, and misses). Without Au and Ag r²SCAN+rVV10's error is 32%, which would miss. The 31 on bare oxides and graphite were 18% off, which passes (rev-vdW-DF2 was 29% off, and misses). The 20 prefactors of desorption were 1.5 decades off, mostly too high, which only just passes, but is no better than guessing one value for all. The 16 free-energy barriers to a first reaction on metals were 26% off, mostly too low, which misses (rev-vdW-DF2 was 26% off, mostly too low, and misses). The 14 free-energy barriers to a layer's decomposition on metals were 51% off, mostly too high, which misses, and is no better than guessing one value for all (rev-vdW-DF2 was 50% off, and misses). The worst was four times too high, in a perfect layer that left its fragments no free site, and 3 more layers gave no value. The 10 chances that a precursor reacts at a collision were 4.2 decades off, too high in 8, which misses, and is no better than guessing one value for all (rev-vdW-DF2 was 4.0 decades off, too high in 8, and misses). About half of those references are our estimates from the dose that saturates a face, whereas the calculation is for its best site. The 12 chances that H₂ or CH₄ reacts at a collision with a metal were 1.6 decades off, too high in 12, which passes (rev-vdW-DF2 was 1.0 decades off, too high in 10, and passes). The 43 full layers' densities were 27% off, which misses. On metals the outcome was right for 42 of 43 molecules that react on heating, and 18 of 27 that leave whole, which misses. Another 5 of its slowest cases hadn't ended. No rate was checked for a precursor of Mo, Ru or Hf, on a native oxide, or for any precursor on a layer. The Si₃N₄ slab isn't in its lowest form. The values here count from the slab as it was prepared, unless they say otherwise.", "definitions": "Energies are electronic ones, in eV, with no zero-point term. A binding energy, a top and a reaction energy count from the surface and the molecule apart, and are negative where they lie lower. A reaction's top is its highest saddle, or what stands in for one, and its products may lie higher still. Its barrier is that top above the whole molecule's bound state, as it's given. No barrier was searched between that state and the gas or a path's start, so the desorption barrier is taken as the binding's size. A reaction's values are those of the site where its path was followed, and its product may lie lower at another. A table of the fastest reaction's rates takes each method's own fastest at each temperature. But on a layer each reaction's way in from the gas was followed too, and gives the top where it's the harder step. A layer's loss counts from the intact layer, with any co-reactant apart. It's that of one of the better-held molecules, so a weaker one may go sooner, and the last ones later. A method that has no value for it is given r²SCAN+rVV10's in the fates. Those and the uptakes are a freshly dosed layer's, before any co-reactant. A star marks what is bound to the surface, and ·H a molecule or ligand that has taken up a hydrogen.", "rates": {"about": "Rates are by transition-state theory, from each named method's energies on r²SCAN+rVV10's structures, with a value for each temperature. The spread is the range of the methods' logarithms. rev-vdW-DF2 and optB88-vdW are close kin, so their agreement shows little. Gases are ideal, with their translation, rigid rotation, symmetry number and spin. Calculated vibrations are r²SCAN+rVV10's harmonic ones, of the whole molecule and of the surface's light atoms that it engages. A small imaginary one counts as real, and any under 50 cm⁻¹ is raised to that. Vibrations from the clean face are r²SCAN+rVV10's harmonic ones for the same sort of state without the inhibitor, so they leave out any entropy that crowding takes. Estimated vibrations come from a rule of ours, which turns a gas's rigid motions into soft vibrations and is fitted to calculated ones, so their prefactors are only typical ones. On 919 calculated states, most of them outside that fit, it misses the free energy's thermal part by 12% on average (about 13-fold in a rate at 280 °C), and by far more with bulky ligands, so it's shifted to match a like calculated state where there is one. Every site is taken to cover 0.2 nm², to match the calculated one, to ignore its neighbours and to trap each molecule that strikes it while it's empty. Desorption follows from that by detailed balance. “At once” marks a constant over kT/h, about 10¹³ s⁻¹, where this theory fails and no spread is given. A reaction's rate is how fast an unreacted site is converted for good, if that were its only reaction. A product can fall back until its by-product leaves, or until a further step uses it up, which is assumed to take a second. Only the time that a site spends unreacted is counted, so a rate can exceed that step's. A reaction with no barrier, whose product lies below the bound molecule, is taken straight from the gas, with no wait as that molecule, so its rate is an upper limit. A layer's group that leaves as a molecule counts as lost only once it's in the gas. An H atom that splits off an arriving molecule on a metal is assumed not to return. The rate includes the wait for a molecule, so it can't exceed the collisions, and methods that all reach that limit may still differ on the barrier. Tunnelling, other conformers and a weakly bound molecule's free gliding are left out, so the spread isn't the whole error. These are single steps on an ideal face, and not rates of growth.", "celsius": [150, 250, 350], "pressures_Pa": {"precursor": 10, "inhibitor": 100}}, "surfaces": {"W(110)": {"is": "bare W(110)", "work_function_eV": {"r²SCAN+rVV10": 4.99}}, "Si₃N₄": {"is": "amorphous Si₃N₄ with 4.3 NH₂ and 4.3 NH per nm²", "note": "This is one patch of 1.2 nm² of one glass, whose sites differ from each other and from other patches'. Its top has tetrahedra that share an edge, which may be unusually reactive.", "slab's_band_edges_from_the_vacuum_eV": {"r²SCAN+rVV10": {"highest_filled": -4.53, "lowest_empty": -0.76}, "HSE06-D3(BJ)": {"highest_filled": -5.15, "lowest_empty": -0.75}}}}, "precursor_on_the_clean_surfaces": {"W(110)": {"cell": "1.13 nm², 64 atoms before the gas, 3×3 k-points and 510 eV", "whole_molecule": {"held_by": "4 bonds between its Hf and the face's W and 3 bonds between its Cl and the face's W", "shortest_distances_Å": {"its Hf to the face's W": 2.76, "its Cl to the face's W": 2.51}, "its_most_stretched_bond": "Hf–Cl, by 10%", "bader_charge_of_the_bound_molecule_e": -0.65, "binding_energy_eV": {"r²SCAN+rVV10": -3.09, "rev-vdW-DF2": -2.74, "optB88-vdW": -2.7, "spread": "0.39 eV (13%)"}, "vibrations": "calculated", "desorption": {"log10_prefactor_per_second_at_250_C": 17.4, "log10_rate_constant_per_second": {"r²SCAN+rVV10": [-18.1, -11.3, -6.7], "rev-vdW-DF2": [-14.0, -8.0, -3.9], "optB88-vdW": [-13.5, -7.6, -3.6], "spread": [4.6, 3.7, 3.1]}}}, "fastest_reaction_by_r²SCAN+rVV10_at_250_C": {"equation": "HfCl₄ → HfCl₃* + Cl*", "doubts": ["Some of these results are doubtful; see the notes after them."], "sort": "scission of its Hf–Cl bond", "lengths_at_its_top_Å": {"Hf–Cl, parting": 3.27}, "bader_charge_of_the_gas's_atoms_at_its_end_e": -1.16, "reaction_energy_eV": {"rev-vdW-DF2": -2.66, "optB88-vdW": -2.48}, "vibrations": "calculated", "log10_prefactor_per_second_at_250_C": 12.2, "notes_on_the_results": {"doubts": ["By r²SCAN+rVV10 at 250 °C its product mostly falls back, so its rate rests on the assumed further step, and would be higher if that is quicker, as when its parts move apart on the metal or one of them desorbs."]}}}, "Si₃N₄": {"cell": "1.16 nm², 105 atoms before the gas, 1×1 k-points and 510 eV", "whole_molecule": {"held_by": "2 bonds between its Hf and the face's N and 1 hydrogen bond between its Cl and the face's H", "shortest_distances_Å": {"its Hf to the face's N": 2.32, "its Cl to the face's H": 2.37}, "its_most_stretched_bond": "Hf–Cl, by 7%", "bader_charge_of_the_bound_molecule_e": -0.2, "binding_energy_eV": {"r²SCAN+rVV10": -2.08, "rev-vdW-DF2": -1.84, "optB88-vdW": -2.03, "HSE06-D3(BJ)": -2.35, "ωB97M-V": -2.29, "spread": "0.51 eV (25%)"}, "vibrations": "calculated", "desorption": {"log10_prefactor_per_second_at_250_C": 17.7, "log10_rate_constant_per_second": {"r²SCAN+rVV10": [-5.6, -1.1, 1.9], "rev-vdW-DF2": [-2.8, 1.1, 3.8], "optB88-vdW": [-5.0, -0.7, 2.3], "HSE06-D3(BJ)": [-8.9, -3.8, -0.3], "ωB97M-V": [-8.2, -3.2, 0.1], "spread": [6.1, 4.9, 4.1]}}}, "fastest_reaction_by_r²SCAN+rVV10_at_250_C": {"equation": "N–H* + HfCl₄ → N–HfCl₃* + HCl", "sort": "exchange of its Cl with the face's N–H", "lengths_at_its_top_Å": {"N–H, parting": 1.52, "Hf–Cl, parting": 4.18, "Hf–N, forming": 2.13}, "reaction_energy_with_the_by_product_in_the_gas_eV": {"r²SCAN+rVV10": -0.81, "rev-vdW-DF2": -0.64, "optB88-vdW": -0.76, "HSE06-D3(BJ)": -1.02, "ωB97M-V": -0.99, "spread": "0.38 eV (47%)"}, "desorption_barrier_of_the_by_product_eV": {"r²SCAN+rVV10": 0.48, "rev-vdW-DF2": 0.44, "optB88-vdW": 0.48, "HSE06-D3(BJ)": 0.49, "ωB97M-V": 0.37, "spread": "0.12 eV (25%)"}, "vibrations": "calculated", "log10_prefactor_per_second_at_250_C": 12.0}}}, "inhibitor_on_the_clean_surfaces": {"W(110)": {"cell": "1.13 nm², 64 atoms before the gas, 3×3 k-points and 570 eV", "whole_molecule": {"held_by": "2 bonds between its S and the face's W", "shortest_distances_Å": {"its S to the face's W": 2.42}, "bader_charge_of_the_bound_molecule_e": -0.23, "binding_energy_eV": {"r²SCAN+rVV10": -2.01, "rev-vdW-DF2": -1.72, "optB88-vdW": -1.67, "spread": "0.34 eV (17%)"}, "vibrations": "calculated", "desorption": {"log10_prefactor_per_second_at_250_C": 18.7, "log10_rate_constant_per_second": {"r²SCAN+rVV10": [-4.2, 0.2, 3.1], "rev-vdW-DF2": [-0.7, 3.0, 5.5], "optB88-vdW": [-0.2, 3.5, 5.9], "spread": [4.0, 3.3, 2.8]}}}, "fastest_reaction_by_r²SCAN+rVV10_at_250_C": {"equation": "CF₃C₂H₄SH → C₃H₄F₃S* + H*, by S–H scission", "doubts": ["Some of these results are doubtful; see the notes after them."], "sort": "scission of its S–H bond", "bader_charge_of_the_gas's_atoms_at_its_end_e": -1.09, "vibrations": "calculated", "notes_on_the_results": {"doubts": ["No barrier was found on the path to its product, so its rate is an upper limit."]}}, "other_reactions": [{"equation": "CF₃C₂H₄SH → C₃H₄F₃S* + H*, by C–H scission", "doubts": ["Some of these results are doubtful; see the notes after them."], "notes_on_the_results": {"doubts": ["Its reaction energy is that of a lower form of the product, to which no way was calculated."]}}]}, "Si₃N₄": {"cell": "1.16 nm², 105 atoms before the gas, 1×1 k-points and 570 eV", "whole_molecule": {"held_by": "1 hydrogen bond between its H and the face's N and 1 hydrogen bond between its S and the face's H", "shortest_distances_Å": {"its H to the face's N": 2.03, "its S to the face's H": 2.59}, "bader_charge_of_the_bound_molecule_e": -0.05, "binding_energy_eV": {"r²SCAN+rVV10": -0.79, "rev-vdW-DF2": -0.72, "optB88-vdW": -0.88, "HSE06-D3(BJ)": -0.86, "ωB97M-V": -0.78, "spread": "0.16 eV (20%)"}, "vibrations": "calculated", "desorption": {"log10_prefactor_per_second_at_250_C": 17.6, "log10_rate_constant_per_second": {"r²SCAN+rVV10": [9.3, 10.9, 12.0], "rev-vdW-DF2": [10.1, 11.6, 12.5], "optB88-vdW": [8.3, 10.1, 11.2], "HSE06-D3(BJ)": [8.4, 10.2, 11.4], "ωB97M-V": [9.5, 11.0, 12.1], "spread": [1.8, 1.5, 1.3]}}}, "fastest_reaction_by_r²SCAN+rVV10_at_250_C": {"equation": "NH₂* + CF₃C₂H₄SH → C₃H₄F₃S* + NH₃", "sort": "condensation of its S–H with the face's N–H group", "lengths_at_its_top_Å": {"S–H, parting": 2.39, "H–N, forming": 1.02, "Si–S, forming": 2.79}, "reaction_energy_with_the_by_product_in_the_gas_eV": {"r²SCAN+rVV10": -0.35, "rev-vdW-DF2": -0.35, "optB88-vdW": -0.44, "HSE06-D3(BJ)": -0.45, "ωB97M-V": -0.36, "spread": "0.10 eV (29%)"}, "desorption_barrier_of_the_by_product_eV": {"r²SCAN+rVV10": 0.54, "rev-vdW-DF2": 0.51, "optB88-vdW": 0.57, "HSE06-D3(BJ)": 0.55, "ωB97M-V": 0.54, "spread": "0.06 eV (11%)"}, "vibrations": "calculated", "log10_prefactor_per_second_at_250_C": 11.7}, "other_reactions": [{"equation": "CF₃C₂H₄SH → C₃H₄F₃S* + H*, by S–H scission, opening one of the face's Si–N bonds", "notes_on_the_results": {"doubts": ["At 250 °C its product mostly falls back."]}}]}}, "inhibitor_layers": {"W(110)": {"form": "a layer of C₃H₄SF₃ from CF₃C₂H₄SH, held by S–W bonds (CF₃C₂H₄SH → C₃H₄SF₃* + ½ H₂)", "doubts": ["Some of these results are doubtful; see the notes after them."], "molecules_in_the_cell": 9, "molecules_per_nm2": 6.1, "height_Å": 7.0, "bonds_to_the_face": {"S–W": {"for_each_molecule": 2.8, "mean_Å": 2.53}}, "share_of_the_face_hidden_from_above": 1.0, "widest_opening_from_above_Å": 0.0, "widest_opening_with_one_missing_Å": 2.8, "energy_of_adding_the_first_eV": {"r²SCAN+rVV10": -2.66, "rev-vdW-DF2": -2.43, "optB88-vdW": -2.4, "spread": "0.26 eV (10%)"}, "loss_by_heat": {"equation": "C₃H₄F₃S* → C₃H₄F₃* + S*", "doubts": ["Some of these results are doubtful; see the notes after them."], "reaction_energy_eV": {"r²SCAN+rVV10": -0.46, "rev-vdW-DF2": -0.43, "optB88-vdW": -0.35, "spread": "0.11 eV (24%)"}, "vibrations": "calculated and estimated", "log10_rate_of_crossing_its_top_per_molecule_per_second": {"r²SCAN+rVV10": [7.4, 8.4, 9.2], "rev-vdW-DF2": [7.4, 8.4, 9.2], "optB88-vdW": [6.8, 8.0, 8.8], "spread": [0.6, 0.4, 0.4]}, "notes_on_the_results": {"doubts": ["By r²SCAN+rVV10 at 250 °C its product mostly falls back, so its rate of crossing is an upper limit on its decomposing by this path.", "In C₃H₄F₃S* → C₃H₄F₃* + S* nothing was followed to the gas. Its products were reached by no joined path, and may still lie far above their lowest places. So the molecule may decompose nearly as fast as it crosses that top.", "Its reaction energy is that of a lower form of the product, to which no way was calculated.", "The layer is crowded, in that its weakest molecule gains 0.9 eV less than a lone one in r²SCAN+rVV10. Any one molecule's loss can relieve that, so a fast loss may only thin the layer.", "The products of C₃H₄F₃S* → C₃H₄F₃* + S* were found at another of the layer's molecules than its top, and are listed with the first one's numbers."]}}, "notes_on_the_results": {"doubts": ["The program warned of the cell with 7 molecules (density in vacuum).", "The program warned of the cell with 9 molecules (density in vacuum).", "The program warned of the cell with 10 molecules (density in vacuum).", "The program warned of the layer with a hole (density in vacuum)."]}}, "Si₃N₄": {"form": "a layer of C₃H₄SF₃ from CF₃C₂H₄SH, held by S–Si bonds, in place of some of the face's NH₂ (CF₃C₂H₄SH + NH₂* → C₃H₄SF₃* + NH₃)", "molecules_in_the_cell": 4, "molecules_per_nm2": 3.4, "height_Å": 4.1, "bonds_to_the_face": {"S–Si": {"for_each_molecule": 1.0, "mean_Å": 2.15}}, "share_of_the_face_hidden_from_above": 0.9, "widest_opening_from_above_Å": 1.9, "widest_opening_with_one_missing_Å": 4.4, "face's_protons_left_in_the_cell": {"N–H": 7}, "energy_of_adding_the_first_eV": {"r²SCAN+rVV10": -0.42, "rev-vdW-DF2": -0.42, "optB88-vdW": -0.51, "HSE06-D3(BJ)": -0.56, "ωB97M-V": -0.43, "spread": "0.14 eV (33%)"}, "loss_by_heat": {"equation": "C₃H₄F₃S* → C₃H₃F₃ + S* + H*", "doubts": ["Some of these results are doubtful; see the notes after them."], "reaction_energy_with_the_by_product_in_the_gas_eV": {"r²SCAN+rVV10": 1.6, "rev-vdW-DF2": 1.46, "optB88-vdW": 1.62, "HSE06-D3(BJ)": 1.61, "ωB97M-V": 1.63, "spread": "0.17 eV (11%)"}, "vibrations": "calculated", "log10_rate_per_molecule_per_second": {"r²SCAN+rVV10": [-9.1, -4.9, -2.0], "rev-vdW-DF2": [-7.7, -3.8, -1.1], "optB88-vdW": [-7.9, -3.9, -1.2], "HSE06-D3(BJ)": [-10.9, -6.4, -3.2], "ωB97M-V": [-13.6, -8.5, -5.0], "spread": [5.9, 4.7, 3.9]}, "notes_on_the_results": {"doubts": ["The layer is crowded, in that its weakest molecule gains 0.5 eV less than a lone one in r²SCAN+rVV10. Any one molecule's loss can relieve that, so a fast loss may only thin the layer."]}}, "notes_on_the_results": {"doubts": ["By r²SCAN+rVV10 this form wouldn't be taken up in 100 s at 100 Pa and then stay for a second, between 100 and 300 °C, so the layer may not form."]}}}, "precursor_on_a_full_layer": {"W(110)": {"note": "These take the layer as given, though r²SCAN+rVV10 doesn't show it to stay at 150 or 250 or 350 °C.", "cell": "1.48 nm², with 183 atoms in the slab and its layer, 2×2 k-points and a cutoff of 570 eV", "whole_molecule": {"held_by": "no bond or hydrogen bond, going by distances", "shortest_distances_Å": {"its Cl to an inhibitor's F": 3.29}, "height_of_its_Hf_above_the_undisturbed_layer's_highest_heavy_atom_Å": 3.0, "bader_charge_of_the_bound_molecule_e": 0.03, "binding_energy_eV": {"r²SCAN+rVV10": -0.35, "rev-vdW-DF2": -0.26, "optB88-vdW": -0.44, "spread": "0.18 eV (51%)"}, "vibrations": "estimated", "desorption": {"log10_rate_constant_per_second": {"r²SCAN+rVV10": ["at once", "at once", "at once"], "rev-vdW-DF2": ["at once", "at once", "at once"], "optB88-vdW": [12.6, "at once", "at once"]}}}}, "Si₃N₄": "It wasn't calculated, since this layer isn't shown to stay at any of these temperatures, by any of the methods."}, "precursor_on_a_layer_with_one_molecule_missing": {"W(110)": {"note": "These take the layer as given, though r²SCAN+rVV10 doesn't show it to stay at 150 or 250 or 350 °C.", "cell": "1.48 nm², with 172 atoms in the slab and its layer, 2×2 k-points and a cutoff of 570 eV", "not_searched": ["The products of scission of its Hf–Cl bond didn't keep their bonds as DFT relaxed them."], "whole_molecule": {"held_by": "no bond or hydrogen bond, going by distances", "shortest_distances_Å": {"its Cl to an inhibitor's F": 3.18}, "height_of_its_Hf_above_the_undisturbed_layer's_highest_heavy_atom_Å": 2.1, "bader_charge_of_the_bound_molecule_e": 0.04, "binding_energy_eV": {"r²SCAN+rVV10": -0.39, "rev-vdW-DF2": -0.3, "optB88-vdW": -0.51, "spread": "0.21 eV (54%)"}, "vibrations": "estimated", "desorption": {"log10_rate_constant_per_second": {"r²SCAN+rVV10": ["at once", "at once", "at once"], "rev-vdW-DF2": ["at once", "at once", "at once"], "optB88-vdW": [11.7, 12.7, "at once"]}}}, "notes_on_the_results": {"doubts": ["The search met a form of the layer that lies 0.39 eV below the one that it was given, and its energies count from that."]}}, "Si₃N₄": "It wasn't calculated, since this layer isn't shown to stay at any of these temperatures, by any of the methods."}, "comparison": {"about": "These are calculated steps on ideal slabs, and no forecast of whether or where a film grows, even where the methods agree. A rule that we built on such steps called 22 of 50 published cases of selective deposition rightly (44%), where always saying “no selectivity” gets 25. What follows comes from the same states as the rates above. The precursor's uptake is how often an empty site gains it for at least a second. Where the bound molecule stays that long, every collision is assumed to count, less any that a calculated saddle before that state turns back. Otherwise it's the collisions times the chance of its likeliest reaction that leaves its central atom there. It has a range where a product can fall back or carry that atom off, or where the whole molecule, if it ignored its neighbours, would fill most sites but leaves within a second, as the further step that uses that state up takes a second or no time. Where r²SCAN+rVV10 has a by-product leave within that second, its calculated exit is the further step, and gives no range. By our own criterion the inhibitor stays where a lone molecule takes the layer's form within 100 s at 100 Pa, and then can't return to the gas within a second. A form that loses an H to a metal, or an acidic one to a bare metallic nitride's N or a metal's adsorbed O (whose hop to the metal is assumed), stays instead unless it's over 0.2 eV uphill in free energy, with that H adsorbed or gone as H₂ at 0.1 Pa, and always where we lack the H's energy. The layer is then taken to be complete, unless heat removes one of its molecules, or takes one over the top of a scission on a metal (other than a β hydrogen's), within a second, which may only thin it, and the precursor then has no rate. Nor has it where a form that wouldn't last crosses such a top, or loses one of two fragments other than H, sooner than it returns to the gas. Otherwise, where no form stays the surface is taken to be clean, though a few molecules may still break there, and where only another form does, whose layer wasn't calculated, the precursor has no rate. A layer is full by our own cut-off on what a further molecule gains, and a missing molecule's site is as it was before the inhibitor came. Further bonds, cross-links and reactions of a molecule's leftover ligands are left out, and only a few sorts of loss were searched. A form that has given off a by-product is assumed not to return, though on a hydroxylated oxide it might, by taking a neighbouring OH's proton.", "the_inhibitor's_fate": {"W(110)": {"r²SCAN+rVV10": ["thins or decomposes", "thins or decomposes", "thins or decomposes"], "rev-vdW-DF2": ["thins or decomposes", "thins or decomposes", "thins or decomposes"], "optB88-vdW": ["thins or decomposes", "thins or decomposes", "thins or decomposes"]}, "Si₃N₄": {"r²SCAN+rVV10": ["reacts too slowly to stay", "reacts too slowly to stay", "reacts too slowly to stay"], "rev-vdW-DF2": ["reacts too slowly to stay", "reacts too slowly to stay", "reacts too slowly to stay"], "optB88-vdW": ["reacts too slowly to stay", "reacts too slowly to stay", "reacts too slowly to stay"], "HSE06-D3(BJ)": ["reacts too slowly to stay", "reacts too slowly to stay", "reacts too slowly to stay"], "ωB97M-V": ["reacts too slowly to stay", "reacts too slowly to stay", "reacts too slowly to stay"]}}, "log10_of_the_precursor's_uptake_on_W(110)_over_that_on_Si₃N₄": {"without the inhibitor": {"r²SCAN+rVV10": [0.0, 0.0, 0.0], "rev-vdW-DF2": [0.0, 0.0, 0.0], "optB88-vdW": [0.0, 0.0, 0.0], "spread": [0.0, 0.0, 0.0]}}, "at_250_C": {"the inhibitor": "By r²SCAN+rVV10, on W(110) the inhibitor thins or decomposes, and on Si₃N₄ it reacts too slowly to stay. On W(110) heat breaks up a better-held molecule of the layer in very roughly 10^-8 s (C₃H₄F₃S* → C₃H₄F₃* + S*, -0.5 eV), though its fragments may rejoin. What that leaves can differ from the calculated gap. On Si₃N₄ the inhibitor would react in about 10^3.6 s, so a longer dose or a slightly lower barrier would leave some of it.", "without the inhibitor": "By r²SCAN+rVV10, on W(110) the precursor binds by 3.1 eV and stays, and is assumed to be taken up at every collision, which is an upper limit, as any barrier on its way in is left out. On Si₃N₄ the precursor binds by 2.1 eV and stays, and is assumed to be taken up at every collision, which is an upper limit, as any barrier on its way in is left out. Its calculated uptake is within tenfold on the two by all 3 methods. It's over 1 s⁻¹ on both by all 3 methods."}}}